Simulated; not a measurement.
{"formula": "RbPbCl3", "space_group": "Pm-3m", "property": "relaxed structure and formation energy", "method": {"name": "r²SCAN+rVV10", "program": "dft", "known_error": "On compounds with a large volume per atom in our tests, it missed measured formation enthalpies by 0.06 eV per atom and volumes by 1.7% on average. Its competing phases and elements may have used any of our builds. Put on one zero, their energies agreed within 0.13 meV per atom in nine of ten, but about one magnetic run in fifty ended in another state."}, "notes": ["A learned potential took the relaxation's first steps, and DFT finished it. No distortion of lower symmetry was looked for, except any that an order of spins or orbitals brings, so the crystal may be unstable against one.", "The values with spin–orbit coupling rest on a further run, with no atom moved. All the others leave it out. In our tests on four compounds of Pb, formation energies lay 0.12 eV per atom below measured enthalpies on average without the coupling, and 0.03 below with it.", "The hull is built from a list of measured and predicted phases of these elements, in the same method. Most of those were relaxed by a learned potential and then loosely by DFT, which in a few left the potential's cell as it was.", "Without spin–orbit coupling, which lowers free atoms of Tl, Pb, Bi and Po, the cohesive energy is too high.", "The formation energy is relative to bcc Rb, fcc Pb and Cl₂ molecules.", "Without spin–orbit coupling, the gap in r²SCAN+rVV10 of a halide of Tl or Pb is typically about 10% too narrow.", "With spin–orbit coupling a gap in r²SCAN+rVV10 is usually too narrow, so it needn't be nearer the real one than the gap without."], "values": {"formation_energy_eV_per_atom": -1.728, "energy_above_hull_meV_per_atom": 91, "cohesive_energy_eV_per_atom": 3.3, "band_gap_eV": 2.32, "gap_is_direct": true, "least_direct_gap_eV": 2.32, "density_g_per_cm3": 3.75, "volume_Å3_per_atom": 35.35, "magnetic_order": "none", "formation_energy_with_spin_orbit_eV_per_atom": -1.667, "band_gap_with_spin_orbit_eV": 1.02, "least_direct_gap_with_spin_orbit_eV": 1.02, "dimensions_of_bonding": 3, "is_polar": false, "nearest_neighbours_Å": {"Pb–Cl": 2.81, "Rb–Cl": 3.97}, "neighbours": {"Rb": "12 Cl at 3.97 Å [RbCl₁₂ cuboctahedron]", "Pb": "6 Cl at 2.81 Å [PbCl₆ octahedron]", "Cl": "2 Pb at 2.81 Å (180° apart) and 4 Rb at 3.97 Å"}, "lowest_mixture_of_other_formulas": [{"formula": "RbPb2Cl5", "space_group": "P2_1/c", "share_of_atoms": 0.64, "formation_energy_eV_per_atom": -1.698, "structure_is_by_analogy": true}, {"formula": "Rb3PbCl5", "space_group": "Pnma", "share_of_atoms": 0.36, "formation_energy_eV_per_atom": -2.031, "structure_is_from": "the Materials Project"}], "energy_above_that_mixture_meV_per_atom": 91}, "structure": {"cell": {"a": 5.612}, "sites": [["Rb", "1a", 0, 0, 0], ["Pb", "1b", 0.5, 0.5, 0.5], ["Cl", "3c", 0, 0.5, 0.5]], "relaxed_in": "r²SCAN+rVV10", "before_relaxation": {"source": "a calculated one from the Materials Cloud three-dimensional crystals database, as copied in the data set Massive Atomic Diversity", "space_group": "Pm-3m", "cell": {"a": 5.598}, "sites": [["Rb", "1a", 0, 0, 0], ["Pb", "1b", 0.5, 0.5, 0.5], ["Cl", "3c", 0, 0.5, 0.5]]}}, "notes_on_the_results": {"notes": ["Through its 6 Cl, Pb shares corners with 6 Pb (Pb–Cl–Pb 180°). That count leaves out Rb.", "Another structure of this formula, one built by analogy with a form of RbPbI₃, in space group Pnma, lies 72 meV per atom below the crystal. That structure has a formation energy of −1.800 eV per atom and 30.1 Å³ per atom, and is listed with 20 atoms in its primitive cell. On its own mesh of k-points, that structure's gap is 3.6 eV in r²SCAN+rVV10.", "No moments survive from a start with parallel spins.", "The band gap is direct, at R."]}, "run_times": {"relaxation_and_ground_state": ["r²SCAN+rVV10 single point, 2 runs (5 atoms): 6 s (32 k-points) and 7 s (54 k-points, spin-polarised) on 4 vCPUs (AMD EPYC).", "r²SCAN+rVV10 relaxation, 2 runs (5 atoms): 10 s (54 k-points, 5 steps) and 12 s (256 k-points, 4 steps) on 4 vCPUs (AMD EPYC).", "r²SCAN+rVV10 single point with band energies, 2 runs (5 atoms, 54 k-points): 7 s (bands at 11 k-points) and 8 s (bands at 36 k-points) on 4 vCPUs (AMD EPYC).", "r²SCAN+rVV10+SOC single point with band energies (5 atoms, 32 k-points, bands at 6 k-points): 9 s on 4 vCPUs (AMD EPYC).", "r²SCAN+rVV10+SOC single point with band energies (5 atoms, 32 k-points, with a search for the band edges over many further k-points): 7 s on 16 vCPUs (AMD EPYC).", "Together these used 5.8 vCPU-minutes."]}}